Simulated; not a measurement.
{"formula": "NbVF6", "space_group": "Fm-3m", "property": "electric field gradients and quadrupole couplings", "method": {"name": "r²SCAN+U (U = 1 eV on V)", "program": "dft", "known_error": "In our tests on 74 crystals, none a known magnet or with a U, 83 quadrupole couplings lay typically 10% from the measured ones, but small ones can be far off, and in four salts with nearly degenerate d orbitals Fe's Mössbauer splittings were mostly 1.6 to 3 times too large."}, "notes": ["The gradients are for atoms at rest. Vzz is the tensor's principal value of largest size. A coupling is the size of eQVzz/h, for the isotope's tabulated quadrupole moment Q (Stone, IAEA, INDC(NDS)-0833, 2021).", "The remaining notes are on the crystal's structure and ground state.", "r²SCAN+U can choose the wrong magnetic order, or give one to a crystal that really has none."], "caution": "The crystal's structure or ground state is in some doubt; see the notes after the results.", "values": {"sites": {"Nb": {"Vzz_1e21_V_per_m2": 12.8, "asymmetry": 0.0, "isotope": "93Nb", "quadrupole_coupling_size_MHz": 99.0, "highest_NQR_line_MHz": 16.5}, "V": {"Vzz_1e21_V_per_m2": 2.36, "asymmetry": 0.0, "isotope": "51V", "quadrupole_coupling_size_MHz": 2.97, "highest_NQR_line_MHz": 0.636}, "F": {"Vzz_1e21_V_per_m2": 9.33, "asymmetry": 0.52, "Vzz_axis": "along ⟨100⟩ (along its bonds to Nb and V)"}}}, "structure": {"cell": {"a": 8.072}, "sites": [["Nb", "4a", 0, 0, 0], ["V", "4b", 0.5, 0.5, 0.5], ["F", "24e", 0.2462, 0, 0]], "relaxed_in": "r²SCAN+U (U = 1 eV on V)", "starting_structure": "a calculated one from the Materials Cloud three-dimensional crystals database, as copied in the data set Massive Atomic Diversity"}, "ground_state": {"method": "r²SCAN+U", "program": "dft", "energy_above_hull_meV_per_atom": 11, "magnetic_order": "antiferromagnetic"}, "notes_on_the_results": {"notes": ["By Löwdin's projections, F's p orbital along the axis of Vzz holds 1.79 electrons, and the two across it 1.92 each on average. These counts move charge from anions to cations, so they compare only between sites with like neighbours, and to about 0.03 electron. In our tests an imbalance of under 0.2 electron followed the gradient poorly.", "The gradients are those of the magnetic state, whose order, uneven filling of the orbitals or slight distortion can give a site a gradient or an asymmetry that the structure's symmetry forbids. Where it makes a site's atoms differ, the largest is given. Vzz runs from +7.08 to +9.33 at F. An NQR line leaves out the hyperfine field of that order, which would split it.", "The remaining notes are on the crystal's structure and ground state.", "Another structure of this formula, one from the Materials Project in space group R-3, lies 5 meV per atom below the crystal.", "In its magnetic order, a distortion strains the crystal by up to 0.7% and shifts atoms by up to 0.03 Å, which is averaged out in the structure that is given.", "The crystal has moments on Nb, which has no U, and in our tests on such compounds the gap in r²SCAN+U was typically a third of HSE06's."]}, "run_times": {"this_property": ["r²SCAN+U single point with electric field gradients (16 atoms, 150 k-points, spin-polarised): 28 s on 4 vCPUs (AMD EPYC).", "r²SCAN+U single point (16 atoms, 150 k-points, spin-polarised): 49 s on 4 vCPUs (AMD EPYC).", "Together these used 5.1 vCPU-minutes."]}}